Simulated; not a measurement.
{"formula": "Mn2Pd9Sb", "space_group": "P4/mmm", "property": "magnetocrystalline anisotropy and orbital moments", "method": {"name": "r²SCAN with spin–orbit coupling, in the projected form, by second variation, summed by tetrahedra", "program": "dft", "known_error": "On 20 ferromagnetic metals in our tests, given their measured structures and orders, it had the measured easy direction for 16 and the anisotropy constant within a factor of two for 10, but another order can reverse its sign. r²SCAN has no unique form for spins that can tilt. On 60 random magnets with small cells, in the DFT code but with smearing, older PAW data and coarser k-meshes, the spin–orbit part in its multicollinear form, which we trust less, differed from the projected form's by a median of 21%, and had the other sign for 6. In the projected form, second variation came within 10% of self-consistent runs for 56 of the 58 of those that had both."}, "notes": ["The anisotropy is for 0 K, and includes the dipolar energy. We haven't tested the orbital moments against measurements.", "An element's sites are numbered as they come in the structure.", "The remaining notes are on the crystal's structure and ground state.", "r²SCAN can give a metal moments that are too large, or that the real one lacks, and can choose the wrong order."], "structure": {"cell": {"a": 3.96, "c": 11.709}, "sites": [["Mn", "2g", 0, 0, 0.3388], ["Pd", "1c", 0.5, 0.5, 0], ["Pd", "2e", 0, 0.5, 0.5], ["Pd", "2h", 0.5, 0.5, 0.3355], ["Pd", "4i", 0, 0.5, 0.1717], ["Sb", "1a", 0, 0, 0]], "relaxed_in": "r²SCAN", "starting_structure": "a calculated one from the Alexandria database"}, "values": {"anisotropy_constant_MJ_per_m3": -0.12, "anisotropy_energy_meV_per_magnetic_atom": -0.071, "easy_plane_at_right_angles_to": "c", "direction_is_clear_of_the_k_point_error": true, "field_that_turns_it_out_of_the_plane_T": 0.5, "spin_magnetisation_T": 0.62, "orbital_moments_μB": {"spins along c": {"Mn": 0.014, "Pd1": 0.001, "Pd2": 0.016, "Pd3": 0.016, "Pd4": 0.01}, "spins along a": {"Mn": 0.014, "Pd1": 0.003, "Pd2": 0.014, "Pd3": 0.019, "Pd4": 0.006}}}, "ground_state": {"method": "r²SCAN", "program": "dft", "energy_above_hull_meV_per_atom": 13, "magnetic_order": "ferromagnetic"}, "notes_on_the_results": {"notes": ["Spin–orbit coupling is added to the collinear state by second variation. In r²SCAN the spin moments within atomic spheres are Mn 4.19, Pd1 0.04, Pd2 0.23, Pd3 0.22, Pd4 0.10 μB.", "The spins lie in the plane at right angles to c. Along c they cost 0.071 meV per magnetic atom more, so K = −0.124 MJ/m³, to within about 0.060 from the k-points and how they are summed.", "In meV per magnetic atom, the energy along a less that along c is made of −0.048 from spin–orbit coupling in second variation with smearing, +0.017 from removing the smearing and −0.041 from the dipolar fields between the atoms (without a sample's shape). Half the change in each element's spin–orbit energy is Mn +0.007, Pd −0.045, Sb −0.008. That splits what two elements cause together equally between them, and would add up to the first part if second order were exact.", "Orbital moments are means over a site's atoms, projected on orthogonalised (Löwdin) atomic orbitals, in second variation, and positive where parallel to the atom's spin.", "As a magnet it has no easy axis, and so no magnetic hardness.", "The dipolar part is summed over the spin density of the run without spin–orbit coupling. It leaves out each atom's field on itself, taking an atom to be all the points that lie nearest to it.", "In its projected form, r²SCAN sees the spin density only along the direction that is being tested, so a tilt of the spins away from that direction has no exchange field.", "The finest k-mesh has 1,600 points. The directions' energies are summed on it by tetrahedra, which have no smearing but converge more slowly with the k-mesh. The density, the spin and orbital moments and the elements' shares have a Gaussian smearing of 0.1 eV. The PAW data and the cutoff, of 528 eV, are the defaults of the DFT code."]}, "run_times": {"this_property": ["r²SCAN single point (12 atoms, 200 k-points, spin-polarised): 23 s on 4 vCPUs (Intel Xeon).", "NumPy and SciPy, dipolar sum over the spin density: 6 s on 4 vCPUs (Intel Xeon).", "r²SCAN single point with force-theorem magnetic anisotropy, continued from the converged state (12 atoms, 200 k-points, 1,600-point k-mesh for the non-self-consistent bands, spin-polarised): 2.7 min on 4 vCPUs (Intel Xeon).", "Together these used 13 vCPU-minutes."]}}